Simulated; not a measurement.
{"formula": "Sc3Fe8Zn", "space_group": "R3m", "property": "electric field gradients and quadrupole couplings", "method": {"name": "r²SCAN", "program": "dft", "known_error": "In our tests on 74 crystals, none a known magnet or with a U, 83 quadrupole couplings lay typically 10% from the measured ones, but small ones can be far off, and in four salts with nearly degenerate d orbitals Fe's Mössbauer splittings were mostly 1.6 to 3 times too large."}, "notes": ["The gradients are for atoms at rest. Vzz is the tensor's principal value of largest size. A coupling is the size of eQVzz/h, for the isotope's tabulated quadrupole moment Q (Stone, IAEA, INDC(NDS)-0833, 2021). A site's number counts its element's sites in the structure's order.", "The gradients are those of the magnetic state, whose order, uneven filling of the orbitals or slight distortion can give a site a gradient or an asymmetry that the structure's symmetry forbids. Where it makes a site's atoms differ, the largest is given. An NQR line leaves out the hyperfine field of that order, which would split it.", "The remaining notes are on the crystal's structure and ground state.", "r²SCAN puts the magnetic metals Cr, Fe and Co too low in energy beside many of their compounds, so one that has been made can seem unstable, most of all where that element is among its competing phases.", "r²SCAN can give a metal moments that are too large, or that the real one lacks, and can choose the wrong order."], "caution": "Some of these results are doubtful; see the notes after them.", "values": {"sites": {"Sc1": {"Vzz_1e21_V_per_m2": -0.23, "asymmetry": 0.0, "Vzz_axis": "along c (towards a neighbouring Sc)", "isotope": "45Sc", "quadrupole_coupling_size_MHz": 1.21, "highest_NQR_line_MHz": 0.259}, "Sc2": {"Vzz_1e21_V_per_m2": 0.02}, "Sc3": {"Vzz_1e21_V_per_m2": 0.39, "asymmetry": 0.0, "Vzz_axis": "along c (towards a neighbouring Zn)", "isotope": "45Sc", "quadrupole_coupling_size_MHz": 2.08, "highest_NQR_line_MHz": 0.445}, "Fe1": {"Vzz_1e21_V_per_m2": -7.41, "asymmetry": 0.0}, "Fe2": {"Vzz_1e21_V_per_m2": -6.71, "asymmetry": 0.0}, "Fe3": {"Vzz_1e21_V_per_m2": -7.51, "asymmetry": 0.27}, "Fe4": {"Vzz_1e21_V_per_m2": -7.32, "asymmetry": 0.33}, "Zn": {"Vzz_1e21_V_per_m2": -0.05, "asymmetry": 0.0, "isotope": "67Zn", "quadrupole_coupling_size_MHz": 0.154, "highest_NQR_line_MHz": 0.046}}}, "structure": {"cell": {"a": 4.944, "c": 24.176}, "sites": [["Sc", "3a", 0, 0, 0], ["Sc", "3a", 0, 0, 0.1268], ["Sc", "3a", 0, 0, 0.505], ["Fe", "3a", 0, 0, 0.3152], ["Fe", "3a", 0, 0, 0.8144], ["Fe", "9b", 0.166, 0.834, 0.3973], ["Fe", "9b", 0.1663, 0.8337, 0.8987], ["Zn", "3a", 0, 0, 0.628]], "relaxed_in": "r²SCAN", "starting_structure": "a calculated one from the Alexandria database"}, "ground_state": {"method": "r²SCAN", "program": "dft", "energy_above_hull_meV_per_atom": 58, "magnetic_order": "ferrimagnetic"}, "notes_on_the_results": {"notes": ["At Fe1, Fe2, Fe3, Fe4 and Zn, a coarser mesh of k-points may change the gradient by up to a quarter, or by 0.04 × 10²¹ V/m² where it is small.", "At Sc2 the asymmetry comes out as 0.00, with Vzz along c (towards a neighbouring Sc), and 45Sc's coupling and highest NQR line as 0.082 and 0.018 MHz. Only Vzz is given as a value, and it shows only that the gradient is near zero, since in a metal so small a one may be mostly the k-mesh's noise."]}, "run_times": {"this_property": ["r²SCAN single point with electric field gradients, 2 runs (12 atoms, spin-polarised): 49 s (500 k-points) and 95 s (1,323 k-points) on 16 vCPUs (AMD EPYC)."]}}